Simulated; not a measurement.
{"subject": "Diffusion of one Ga adatom on 4H-SiC(0001), with one H on each top Si atom", "series": ["Adatoms on 4H-SiC(0001), with one H on each top Si atom, in which the adatom changes"], "substrate": "The cell has C₄₈H₂₄Si₄₈ and one adatom, in 10.65 × 10.65 Å at 120°, and is 26.3 Å high. The slab was cut from the bulk crystal, with 4 bilayers and an H-capped back. The lowest bilayer and its H are held. Its lattice constants are r²SCAN+rVV10's. It ends on a hexagonally stacked bilayer, which is one of this polytype's two sorts of terrace. The clean slab was relaxed in each semilocal method, also from one random shake, which found nothing lower by over 0.02 eV.", "method": {"r²SCAN+rVV10": "Plane-wave PAW in the DFT code, with a cutoff of 510 eV (the middle of a smooth one), 2 × 2 k-points centred on Γ, Gaussian smearing of 0.01 eV extrapolated to zero, and a dipole correction. Spin is collinear, with a free moment. Each site and saddle is converged to 0.03 eV/Å on DFT's own forces, and each saddle's DFT curvature along its path is negative or nearly zero, unless a doubt says otherwise. Forces had an SCF tolerance of 1e-6 eV an atom, which is looser than the default. Each energy had the default, and the program's search for lower electronic states.", "rev-vdW-DF2": "Converged in the same way in the same cell, with a cutoff of 510 eV. Its points began at r²SCAN+rVV10's, and it had no search of its own for other sites or paths.", "PBEsol": "Converged in the same way in the same cell, with a cutoff of 510 eV. r²SCAN+rVV10's points didn't give its barriers, so it had a search of its own, from those paths.", "HSE06+D3(BJ)": "Single points on r²SCAN+rVV10's structures, at 510 eV, with the search for lower electronic states. D3 has its published weights, under which its coefficients can jump along a path, so the barriers are HSE06's without it. Only each route's highest saddle was repeated.", "search": "The learned potential PET-MAD-S v1.6.0, corrected to this case's 33 r²SCAN+rVV10 points, proposed the structures. From 6 unlike places it found 2 sites and traced 3 paths between sites. Exchange with the surface's atoms isn't covered. Every energy here is DFT's, but which sites a saddle joins, and the stability of each point in other directions, rest on that corrected potential. Two uncorrected potentials also relaxed starts on and between the surface's caps. DFT tried 4 proposals of theirs, which gave no site under the lowest until then. Routes that stop at a minimum beneath the surface weren't sought.", "left_out": "The energies have no zero-point or thermal part, and no spin–orbit coupling. The cell is neutral, and the surface has no defects but those named."}, "known_errors": ["Against 87 measured barriers on flat faces, mostly of metals, r²SCAN+rVV10's median error is 26% (0.08 eV), more often too high than too low, which misses our mark of 20%. Between cases that share an adatom or a substrate and differ by over 0.1 eV, it has the right order in 169 of 186 pairs, with a mean error of 47% of the mean difference. The measurements have errors too, and those of different laboratories sometimes differ severalfold. Only 9 of them aren't on metals (Ge(001), Si(001), TiO2(110), graphene), and there the median error is 31% (0.09 eV), or 26% in PBEsol.", "Against 26 measured adsorption energies of metal atoms, nearly all on metals, r²SCAN+rVV10's median error is 26% (0.53 eV; always guessing the measured median gives 15%), and it binds too strongly in 21. That misses our mark of 10%.", "A harder search from other starts, begun on another potential, was made for 19 random cases of this sort (4 slower ones, on the less symmetric faces above all, had not ended, and may do worse). It changed 1 of 18 barriers by over 0.03 eV (+0.12 eV), and 3 more had a value in only one of the searches. Rearranged structures are only met by chance, and it met one over 0.1 eV below the usual search's lowest in 4 of those cases. In one its lowest site was 0.1 eV (3%) lower.", "Thicker or wider slabs of this sort weren't tried with an adatom."], "meanings": "An adsorption energy is from the clean slab and the free atom, and is negative where the atom binds. A barrier for hopping is the highest saddle on the lowest route that was found from the adatom's lowest site to a copy of it, less that site's energy. A structure counts as rearranged, and not as a site, if an atom of the slab has left its place, or if the adatom lies over 2 Å below where it would touch the slab from above (by covalent radii). Hydrogen isn't counted in that height, and at a site the hydrogens may have turned, and one may have left its atom, by up to 4.2 Å.", "doubts": ["Some of these results are doubtful; see the notes after them."], "energies_eV": {"barrier for hopping, in the easiest direction": {"r²SCAN+rVV10": 0.033, "rev-vdW-DF2": 0.03, "PBEsol": 0.057, "HSE06": 0.013}, "adsorption energy at the search's lowest site": {"r²SCAN+rVV10": -0.335, "rev-vdW-DF2": -0.404, "PBEsol": -0.564, "HSE06+D3(BJ)": -0.532}, "adsorption energy in a structure with a surface bond to H opened": {"r²SCAN+rVV10": -0.584, "rev-vdW-DF2": -0.358, "PBEsol": -0.588}}, "agreement_between_methods": ["The barrier for hopping spans 0.044 eV among these 4 methods, or 132% of their mean size.", "The adsorption energy spans 0.229 eV among these 4 methods, or 50% of their mean size.", "The adsorption energy in a structure with a surface bond to H opened spans 0.230 eV among these 3 methods, or 45% of their mean size.", "They agree on the sign of each energy that more than one of them gives."], "rates_per_second": {"about": "At 25, 100, 250 and 400 °C, for crossing one copy of that saddle from the site that its barrier counts from, by transition-state theory with no tunnelling or recrossing. Every method takes r²SCAN+rVV10's prefactors, which treat the adatom alone, on a held slab, as a quantum harmonic oscillator. The prefactors haven't been checked against measurements, and an error of 0.1 eV in a barrier changes a rate 49-fold at 25 °C and 5.6-fold at 400 °C.", "hopping, in the easiest direction": {"prefactor": "1.1e12, 1.1e12, 1.1e12, 1.1e12 (from vibrations of 0.9, 1.0 and 1.7 THz at the site, and 0.7 and 1.8 THz across the saddle)", "note": "The barrier is under 3 kT from 25 °C in r²SCAN+rVV10, rev-vdW-DF2, PBEsol and HSE06. The motion is then no longer by separate hops, and the rate is only a scale.", "r²SCAN+rVV10": "3.1e11, 4.0e11, 5.4e11, 6.4e11", "rev-vdW-DF2": "3.5e11, 4.4e11, 5.8e11, 6.7e11", "PBEsol": "1.2e11, 1.9e11, 3.2e11, 4.2e11", "HSE06": "6.8e11, 7.5e11, 8.5e11, 9.0e11", "fastest_over_slowest": "5.5, 3.9, 2.7, 2.1"}}, "routes_in_r²SCAN+rVV10": {"barrier for hopping, in the easiest direction": "Routes of this height span the whole plane. On the corrected potential one of them has 2 moves, of 1.5 and 1.6 Å, and advances by (0.0, 3.1) Å."}, "sites_and_saddles_in_r²SCAN+rVV10": {"lowest site": {"nearest_neighbours_A": "1 H at 2.31, 1 H at 2.33, 1 H at 3.18, 1 H at 3.21, 1 Si at 3.61, 1 Si at 3.62, 1 C at 3.98", "height_over_the_clean_slab's_outermost_atom_A": 1.76, "most_displaced_atom_of_the_slab": "H, by 0.03 Å", "adatom's_Bader_charge_e": 0.18, "adatom's_Hirshfeld_moment_muB": 0.64, "cell's_moment_muB": 1.0, "highest_filled_and_lowest_empty_level_at_the_sampled_k_points_from_the_vacuum_eV": {"HSE06+D3(BJ)": [-3.26, -3.15]}, "atoms_around_the_adatom_A": "Ga 0.00 0.00 0.00; H 1.31 -0.73 -1.76; H -1.30 0.78 -1.76; H -1.33 -2.29 -1.76; H 1.33 2.33 -1.76; Si 1.33 -0.75 -3.28; Si -1.33 0.78 -3.28; C 0.44 0.79 -3.87; Si -1.34 -2.30 -3.25"}, "saddle of the hop": {"energy_over_the_lowest_site_eV": 0.033, "nearest_neighbours_A": "1 H at 2.20, 2 H at 2.91, 1 Si at 3.61", "height_over_the_clean_slab's_outermost_atom_A": 1.92, "most_displaced_atom_of_the_slab": "H, by 0.04 Å", "adatom's_Bader_charge_e": 0.16, "adatom's_Hirshfeld_moment_muB": 0.68, "cell's_moment_muB": 1.0, "highest_filled_and_lowest_empty_level_at_the_sampled_k_points_from_the_vacuum_eV": {"HSE06+D3(BJ)": [-3.28, -3.15]}, "adatom's_rough_share_of_the_motion_along_the_path": 0.84, "atoms_around_the_adatom_A": "Ga 0.00 0.00 0.00; H 1.05 0.00 -1.93; H -1.57 1.51 -1.92; H -1.57 -1.51 -1.92; Si 1.06 0.00 -3.45; H 1.05 -3.07 -1.92; H 1.05 3.07 -1.92; Si -1.60 1.53 -3.42; Si -1.60 -1.53 -3.42"}, "structure with a surface bond to H opened": {"found": "Apart from the search, by a relaxation that began with the atom inside such a bond. Here one Si–H bond has gone from 1.49 to 3.60 Å, with that H 1.58 Å from the adatom. Any other method relaxed this structure.", "nearest_neighbours_A": "1 H at 1.58, 1 Si at 2.45", "height_over_the_clean_slab's_outermost_atom_A": 1.0, "most_displaced_atom_of_the_slab": "H, by 2.26 Å, with its neighbours 1 Ga at 1.58 Å", "adatom's_Hirshfeld_moment_muB": 0.62, "atoms_around_the_adatom_A": "Ga 0.00 0.00 0.00; H 1.24 0.01 0.98; Si 0.14 0.00 -2.45; H -2.54 -1.56 -1.00; H -2.54 1.56 -1.00; H 0.13 -3.04 -1.00; H 0.14 3.04 -1.00; H 2.79 -1.53 -1.00; H 2.79 1.53 -1.00; C -0.76 -1.54 -3.11; C -0.76 1.54 -3.11; C 1.91 0.00 -3.12; Si -2.53 -1.54 -2.49; Si -2.53 1.54 -2.49; Si 0.13 -3.07 -2.50; Si 0.13 3.07 -2.50; Si 2.80 -1.53 -2.49; Si 2.80 1.53 -2.49"}}, "in_the_other_searches": {"PBEsol": {"lowest site": {"nearest_neighbours_A": "3 H at 2.13, 3 Si at 3.39", "size_of_the_adatom's_moment_muB": 0.0}, "saddle of the easiest hop": {"nearest_neighbours_A": "1 H at 2.12, 1 H at 2.27, 1 H at 2.31, 1 Si at 3.43, 1 Si at 3.54, 1 Si at 3.57", "size_of_the_adatom's_moment_muB": 0.32}}}, "clean_surface": {"band_edges_on_a_Γ_centred_3x3_mesh_from_the_vacuum_eV": {"r²SCAN+rVV10": [-6.13, -3.29], "HSE06+D3(BJ)": [-6.49, -3.07]}, "the_same_at_the_k_points_of_the_adatom's_runs,_which_can_miss_the_edges": {"r²SCAN+rVV10": [-6.13, -3.29], "HSE06+D3(BJ)": [-6.49, -3.07]}}, "free_atom": {"moment_muB": {"r²SCAN+rVV10": 1.0, "rev-vdW-DF2": 1.0, "PBEsol": 1.0, "HSE06+D3(BJ)": 1.0}}, "notes_on_the_results": {"doubts": ["The search's lowest site opens no bond of the surface's caps. A separate start, with the atom inside one of the surface's bonds to H, ended with one Si–H bond open, 0.25 eV lower in r²SCAN+rVV10. So any barriers are those of a metastable adatom (though in rev-vdW-DF2 the search's site stays the lower), and the barrier to that reaction wasn't calculated.", "In r²SCAN+rVV10 the lowest site and saddle of the hop have partly filled or nearly touching levels, so the energy and moment there may depend on the cell and the k-mesh, and no polaron was sought."]}, "run_times": ["r²SCAN+rVV10 relaxation of a clean slab (120 atoms): 69 s on 16 vCPUs (AMD EPYC).", "search for sites and paths on the learned potential PET-MAD-S v1.6.0 (121 atoms): 64 s on 16 vCPUs (Intel Xeon).", "r²SCAN+rVV10 single points that steer the search in the DFT code, 12 runs (121 atoms): 10 to 40 s each on one H100.", "search for sites and paths on the learned potential PET-MAD-S v1.6.0, corrected to the DFT points so far, 6 runs (121 atoms): 146 to 320 s each on 16 vCPUs (AMD EPYC).", "r²SCAN+rVV10 points that settle a minimum, and its search for lower states, in the DFT code, 7 runs (121 atoms): 39 to 81 s each on one H100.", "r²SCAN+rVV10 points that settle a saddle, and its search for lower states, in the DFT code, 2 runs (121 atoms): 47 to 267 s each on one H100.", "search for sites between the caps, on the learned potential PET-MAD-S v1.6.0 (121 atoms): 60 s on 16 vCPUs (AMD EPYC).", "search for sites between the caps, on the learned potential PET-OMat-S v1.0.0 (121 atoms): 32 s on 16 vCPUs (AMD EPYC).", "r²SCAN+rVV10 single point of a clean slab, with the search for lower states, in the DFT code (120 atoms): 82 s on 16 vCPUs (AMD EPYC).", "r²SCAN+rVV10 states of a free atom in the DFT code (1 atoms): 92 s on 8 vCPUs (AMD EPYC).", "r²SCAN+rVV10 single point of a clean slab, for its band edges, in the DFT code (120 atoms): 12 s on one H200.", "rev-vdW-DF2 relaxation of a clean slab, 2 runs (120 atoms): 32 to 186 s each on 16 vCPUs (Intel Xeon, Intel Xeon 6975P-C).", "rev-vdW-DF2 points that settle a minimum, and its search for lower states, in the DFT code, 3 runs (121 atoms): 60 to 62 s each on one H100.", "PBEsol relaxation of a clean slab, 2 runs (120 atoms): 14 to 62 s each on 16 vCPUs (AMD EPYC, Intel Xeon 6975P-C).", "PBEsol points that settle a minimum, and its search for lower states, in the DFT code, 3 runs (121 atoms): 45 to 106 s each on one H100.", "r²SCAN+rVV10 single points for the adatom's vibrations in the DFT code, 2 runs (121 atoms): 32 to 48 s each on one H100.", "rev-vdW-DF2 single point of a clean slab, with the search for lower states, in the DFT code (120 atoms): 129 s on 16 vCPUs (Intel Xeon).", "rev-vdW-DF2 states of a free atom in the DFT code (1 atoms): 200 s on 8 vCPUs (AMD EPYC).", "rev-vdW-DF2 points that settle a saddle, and its search for lower states, in the DFT code, 2 runs (121 atoms): 52 to 60 s each on one H100.", "PBEsol single point of a clean slab, with the search for lower states, in the DFT code (120 atoms): 102 s on 16 vCPUs (Intel Xeon).", "PBEsol states of a free atom in the DFT code (1 atoms): 43 s on 8 vCPUs (AMD EPYC).", "PBEsol points that settle a saddle, and its search for lower states, in the DFT code, 3 runs (121 atoms): 80 to 155 s each on one H100.", "PBEsol single points that steer the search in the DFT code (121 atoms): 14 s on one H100.", "HSE06+D3(BJ) single point of a clean slab, with the search for lower states, in the DFT code (120 atoms): 382 s on 32 vCPUs (AMD EPYC).", "HSE06+D3(BJ) states of a free atom in the DFT code (1 atoms): 113 s on 8 vCPUs (AMD EPYC).", "HSE06+D3(BJ) single point of a clean slab, for its band edges, in the DFT code (120 atoms): 96 s on 32 vCPUs (AMD EPYC 9755).", "HSE06+D3(BJ) single points, with the search for lower states, in the DFT code (121 atoms): 62 s on one H100."]}